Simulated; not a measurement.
{"formula": "Sc3Ir2Cu", "space_group": "P4/mmm", "property": "orbital make-up of the electronic states", "method": {"name": "r²SCAN, with Löwdin's projections of the states", "program": "our DFT code", "known_error": "In our tests on 61 crystals, our DFT code and VASP agreed within 0.05 eV on a centre and 1 point on a share nine times in ten, but another choice of orbitals often changes a share by 10 to 60% of itself, and typically moves a centre by 0.1 eV, or by 0.3 for an early metal's d and 0.7 for a metal's p."}, "notes": ["Our DFT code projects the states on free atoms' orbitals, made orthogonal by Löwdin's method, and our own script averages over energy, so counts and shares are approximate.", "A shell's centre is the mean energy of the middle 80% of its filled states, over all its element's atoms, and its marks are the means around their 10% and 90% points. Its count includes its share of the bonds, so a formally empty shell has one too.", "Energies are from the Fermi level, and states are counted down to −12 eV, or −17 for Sc 3d. A shell may have gaps between its marks, so its centre is a mean and needn't be a level. Weight in a distant band can pull a mark far out, and the centre too.", "Densities of states are of both spins, and are converged to about 5%, except beside narrow peaks and in dips. Those at the Fermi level are averaged over about 0.1 eV, so beside a steep edge they take in its tail.", "The rest of the states lies in shells that aren't named, such as most elements' outer s, or in no orbital, as between the atoms. Most metals' empty p shells aren't projected on, so their neighbours' counts and shares take in part of that weight.", "The d shell of Sc is wide enough to take in part of the neighbours' states, so its weight in the filled states and at the Fermi level can be too high.", "These states are calculated without spin–orbit coupling, which would split Ir 5d."], "structure": {"cell": {"a": 3.173, "c": 9.969}, "sites": [["Sc", "1a", 0, 0, 0], ["Sc", "2g", 0, 0, 0.33], ["Ir", "2h", 0.5, 0.5, 0.1672], ["Cu", "1d", 0.5, 0.5, 0.5]], "relaxed_in": "r²SCAN", "starting_structure": "a calculated one from the Alexandria database"}, "values": {"filled_shells": {"Sc 3d": {"electrons_per_atom": 1.9, "centre_eV": -2.62, "lower_mark_eV": -4.6, "upper_mark_eV": -0.5}, "Ir 5d": {"electrons_per_atom": 8.1, "centre_eV": -3.04, "lower_mark_eV": -4.4, "upper_mark_eV": -1.8}, "Cu 3d": {"electrons_per_atom": 9.7, "centre_eV": -3.27, "lower_mark_eV": -3.8, "upper_mark_eV": -2.6}}, "states_at_the_fermi_level_per_eV_per_atom": 0.4, "mean_states_per_eV_per_atom_in_ranges_from_the_fermi_level": {"−1.5 to 0 eV": 0.43, "−0.3 to 0 eV": 0.49, "0 to 0.3 eV": 0.38, "0 to 1.5 eV": 0.65}, "shares_at_the_fermi_level_percent": {"Sc 3d": 48, "Ir 5d": 13, "Cu 3d": 5, "the rest": 33}, "states_at_the_fermi_level_per_eV_per_atom_of_its_element": {"Sc 3d": 0.39, "Ir 5d": 0.16, "Cu 3d": 0.12}}, "ground_state": {"method": "r²SCAN", "program": "our DFT code", "energy_above_hull_meV_per_atom": 16, "magnetic_order": "none"}, "notes_on_the_results": {"notes": ["Within 1.5 eV of the Fermi level the density of states, per eV and atom and averaged over about 0.1 eV, is highest (1.15) at the upper end of that range. Within 1.5 eV of the Fermi level it is lowest (0.28) at −0.80 eV."]}, "run_times": {"this_property": ["Our DFT code, r²SCAN single point with density of states (6 atoms, 484 k-points, 3,087-point k-mesh for the density of states): 44 s on 4 vCPUs (Intel Xeon)."]}}